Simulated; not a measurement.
{"series": "Core levels of the products of the adsorption of H2Se on hydroxylated crystalline oxides", "what_changes": "the oxide", "about": "These values are gathered from the members' own records, and the series may have further members that aren't given here. A pair of members is compared in the methods that have both. The methods disagree on it if two put it in opposite orders, each by more than any stated margin, and it's otherwise too close to tell if one is within that margin. Signs are counted likewise. A percentage is null where the mean size is within the margin. Agreement between methods doesn't show that they're right.", "quantities": [{"quantity": "Se 3d5/2 binding energy from the clean face's vacuum level, in eV", "methods_and_checks": ["Plane-wave PAW DFT in VASP 6.6.1, as the difference of total energies with and without a core hole, corrected on a surface for the hole's periodic images. Each functional takes the same structure, which r²SCAN+rVV10 in our DFT code relaxed, mostly from a learned potential's proposal. Each element's binding energies are tied to one measured line, so the functionals' agreement on their size shows little, and it's their changes between members that test them. The runs have a frozen core, and on our test molecules r²SCAN's 2p shifts of Al, Si, P and S were on average 6 to 7% larger than all-electron PySCF's, by up to 0.6 eV, and some metals' were off by as large a share or more. A small shift whose initial- and final-state parts nearly cancel can be off by a larger one. A member with unlike atoms of an element gives the sort that its note names. Unless the quantity names an element, that atom can be of another element from one member to the next, as the one that binds comes first. Outside metals each face has its own zero, its vacuum level, so a change of binding energy between faces includes that of their potentials, and spectra wouldn't show it as it stands. Members can differ in their site and coverage, and their own records have the known errors."], "members": [{"member": "hydroxylated monoclinic ZrO₂(-111), with 4.5 bridging OH per nm²", "note": "3d5/2 of Se in HSe, bonded to H, and to Zr of the surface; its sort is unchecked against measurements", "r²SCAN": 58.84, "HSE06": 58.87, "PBEsol": 58.67}, {"member": "hydroxylated monoclinic HfO₂(-111), with 2.3 terminal OH and 2.3 bridging OH per nm²", "note": "3d5/2 of Se in HSe, bonded to H, and to Hf of the surface; its sort is unchecked against measurements", "r²SCAN": 59.01, "HSE06": 59.02, "PBEsol": 58.83}], "agreement": {"margin": 0.1, "all methods": {"on_each_member's_sign": {"agree": 2, "disagree": 0}, "on_each_pair's_order": {"agree": 1, "disagree": 0}}, "HSE06 against r²SCAN": {"on_each_member's_sign": {"agree": 2, "disagree": 0}, "on_each_pair's_order": {"agree": 1, "disagree": 0}, "mean_difference": 0.02, "mean_absolute_difference_as_percent_of_the_mean_size": 0.0, "mean_absolute_difference_in_changes_between_members_as_percent_of_their_mean_size": 11.8}, "PBEsol against r²SCAN": {"on_each_member's_sign": {"agree": 2, "disagree": 0}, "on_each_pair's_order": {"agree": 1, "disagree": 0}, "mean_difference": -0.175, "mean_absolute_difference_as_percent_of_the_mean_size": 0.3, "mean_absolute_difference_in_changes_between_members_as_percent_of_their_mean_size": 5.9}}}, {"quantity": "shift from free H2Se's Se bonded to 2 H, in eV", "methods_and_checks": ["Plane-wave PAW DFT in VASP 6.6.1, as the difference of total energies with and without a core hole, corrected on a surface for the hole's periodic images. Each functional takes the same structure, which r²SCAN+rVV10 in our DFT code relaxed, mostly from a learned potential's proposal. Each element's binding energies are tied to one measured line, so the functionals' agreement on their size shows little, and it's their changes between members that test them. The runs have a frozen core, and on our test molecules r²SCAN's 2p shifts of Al, Si, P and S were on average 6 to 7% larger than all-electron PySCF's, by up to 0.6 eV, and some metals' were off by as large a share or more. A small shift whose initial- and final-state parts nearly cancel can be off by a larger one. A member with unlike atoms of an element gives the sort that its note names. Unless the quantity names an element, that atom can be of another element from one member to the next, as the one that binds comes first. Outside metals each face has its own zero, its vacuum level, so a change of binding energy between faces includes that of their potentials, and spectra wouldn't show it as it stands. Members can differ in their site and coverage, and their own records have the known errors."], "members": [{"member": "hydroxylated monoclinic ZrO₂(-111), with 4.5 bridging OH per nm²", "note": "3d5/2 of Se in HSe, bonded to H, and to Zr of the surface; counted from free H2Se's Se bonded to 2 H; its sort is unchecked against measurements", "r²SCAN": -3.63, "HSE06": -3.61, "PBEsol": -3.54}, {"member": "hydroxylated monoclinic HfO₂(-111), with 2.3 terminal OH and 2.3 bridging OH per nm²", "note": "3d5/2 of Se in HSe, bonded to H, and to Hf of the surface; counted from free H2Se's Se bonded to 2 H; its sort is unchecked against measurements", "r²SCAN": -3.47, "HSE06": -3.45, "PBEsol": -3.38}], "agreement": {"margin": 0.1, "all methods": {"on_each_member's_sign": {"agree": 2, "disagree": 0}, "on_each_pair's_order": {"agree": 1, "disagree": 0}}, "HSE06 against r²SCAN": {"on_each_member's_sign": {"agree": 2, "disagree": 0}, "on_each_pair's_order": {"agree": 1, "disagree": 0}, "mean_difference": 0.02, "mean_absolute_difference_as_percent_of_the_mean_size": 0.6, "mean_absolute_difference_in_changes_between_members_as_percent_of_their_mean_size": 0.0}, "PBEsol against r²SCAN": {"on_each_member's_sign": {"agree": 2, "disagree": 0}, "on_each_pair's_order": {"agree": 1, "disagree": 0}, "mean_difference": 0.09, "mean_absolute_difference_as_percent_of_the_mean_size": 2.5, "mean_absolute_difference_in_changes_between_members_as_percent_of_their_mean_size": 0.0}}}, {"quantity": "shift from the substrate's own line, of a surface atom that the species has changed, in eV", "methods_and_checks": ["Plane-wave PAW DFT in VASP 6.6.1, as the difference of total energies with and without a core hole, corrected on a surface for the hole's periodic images. Each functional takes the same structure, which r²SCAN+rVV10 in our DFT code relaxed, mostly from a learned potential's proposal. Each element's binding energies are tied to one measured line, so the functionals' agreement on their size shows little, and it's their changes between members that test them. The runs have a frozen core, and on our test molecules r²SCAN's 2p shifts of Al, Si, P and S were on average 6 to 7% larger than all-electron PySCF's, by up to 0.6 eV, and some metals' were off by as large a share or more. A small shift whose initial- and final-state parts nearly cancel can be off by a larger one. A member with unlike atoms of an element gives the sort that its note names. Unless the quantity names an element, that atom can be of another element from one member to the next, as the one that binds comes first. Outside metals each face has its own zero, its vacuum level, so a change of binding energy between faces includes that of their potentials, and spectra wouldn't show it as it stands. Members can differ in their site and coverage, and their own records have the known errors."], "members": [{"member": "hydroxylated monoclinic ZrO₂(-111), with 4.5 bridging OH per nm²", "note": "3d5/2 of surface Zr bonded to 6 O, and to Se of the species; its sort is unchecked against measurements", "r²SCAN": -0.12, "HSE06": -0.13, "PBEsol": -0.11}, {"member": "hydroxylated monoclinic HfO₂(-111), with 2.3 terminal OH and 2.3 bridging OH per nm²", "note": "4f7/2 of surface Hf bonded to 6 O, and to Se of the species; its sort is unchecked against measurements", "r²SCAN": -0.04, "HSE06": -0.03, "PBEsol": -0.03}], "agreement": {"margin": 0.1, "all methods": {"on_each_member's_sign": {"agree": 1, "disagree": 0, "too_close_to_tell": 1}, "on_each_pair's_order": {"agree": 0, "disagree": 0, "too_close_to_tell": 1}}, "HSE06 against r²SCAN": {"on_each_member's_sign": {"agree": 1, "disagree": 0, "too_close_to_tell": 1}, "on_each_pair's_order": {"agree": 0, "disagree": 0, "too_close_to_tell": 1}, "mean_difference": 0.0, "mean_absolute_difference_as_percent_of_the_mean_size": null, "mean_absolute_difference_in_changes_between_members_as_percent_of_their_mean_size": null}, "PBEsol against r²SCAN": {"on_each_member's_sign": {"agree": 1, "disagree": 0, "too_close_to_tell": 1}, "on_each_pair's_order": {"agree": 0, "disagree": 0, "too_close_to_tell": 1}, "mean_difference": 0.01, "mean_absolute_difference_as_percent_of_the_mean_size": null, "mean_absolute_difference_in_changes_between_members_as_percent_of_their_mean_size": null}}}]}